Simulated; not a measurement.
{"formula": "HoMnO3", "space_group": "P6_3cm", "property": "the elastic constants, and the bulk, shear and Young's moduli", "method": {"name": "small strains, starting from the crystal as relaxed in vdW-DF3-opt2", "program": "VASP 6.6.1", "run_in": "vdW-DF3-opt2", "as_run": ["VASP strained the relaxed crystal, in vdW-DF3-opt2."], "in_general": "The cell is strained slightly along each independent direction, its atoms are relaxed, and the elastic constants are read from the stresses, in the ground state's own method and magnetic order. The moduli are Hill's means for a dense polycrystal at 0 K. They say how a perfect crystal gives at first, and nothing of when it yields or breaks. Our DFT code, VASP or ABINIT gives the forces and stresses, and our own scripts fit the constants to them. Outside our DFT code they also relax the atoms, and they correct VASP's stress for its cutoff.", "caveats": ["Our PAW files hold the 4f electrons of Ho in the core, as those of a trivalent ion, so its 4f moments and levels are left out unless a method treats that shell by name."]}, "notes": ["VASP strained the relaxed crystal, in vdW-DF3-opt2."], "structure": {"cell": {"a": 6.06, "c": 11.451}, "sites": [["Ho", "2a", 0, 0, 0], ["Ho", "4b", "1/3", "2/3", 0.0483], ["Mn", "6c", 0.3338, 0, 0.2778], ["O", "2a", 0, 0, 0.3005], ["O", "4b", "1/3", "2/3", 0.2582], ["O", "6c", 0.3035, 0, 0.1149], ["O", "6c", 0.3621, 0, 0.4405]], "relaxed_in": "vdW-DF3-opt2", "starting_structure": "a measured one from the Crystallography Open Database"}, "values": {"bulk_modulus_in_GPa": 166, "shear_modulus_in_GPa": 74, "Young's_modulus_in_GPa": 193}, "notes_on_the_results": {"notes": ["Elastic constants in GPa (atoms relaxed under strains of about 1%, x along a and y in the plane of a and b, averaged over magnetic domains): C₁₁ = 225, C₁₂ = 111, C₁₃ = 131, C₃₃ = 334, C₄₄ = 94.1.", "A polycrystal, by Hill's mean: bulk modulus 166 GPa, shear modulus 74.1 GPa, Young's modulus 193 GPa, Poisson's ratio 0.31."]}, "run_times": {"this_calculation": ["The learned potential PET-OMat, finite-difference Hessian to precondition DFT's relaxation, 9 runs (30 atoms): 17 to 26 s each on 4 vCPUs (AMD EPYC), summing to 3.2 min.", "VASP, vdW-DF3-opt2 relaxation in a fixed cell for the elastic constants, 9 runs (30 atoms, 144 k-points, spin-polarised): from 21 min (2 steps) to 2.6 h (7 steps) on 32 vCPUs, summing to 14 h.", "Together these used 436 vCPU-hours."]}}